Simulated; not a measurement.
{"series": "one dangling bond's passivants (at H167, a dangling bond on N, backed by three Ga) in a stack of HfO₂ on GaN(0001), by the passivant", "what_changes": "the passivant", "about": "These values are gathered from the members' own records, and the series may have further members that aren't given here. A pair of members is compared in the methods that have both. The methods disagree on it if two put it in opposite orders, each by more than any stated margin, and it's otherwise too close to tell if one is within that margin. Signs are counted likewise. A percentage is null where the mean size is within the margin. Agreement between methods doesn't show that they're right.", "quantities": [{"quantity": "the binding energy against the free atoms or radicals, in eV, with the Fermi level at mid-gap in GaN", "methods_and_checks": ["Plane-wave PAW DFT, with waves that fade out about a cutoff of 510 eV and end at 561, the one k-point (¼, ¼, ¼) and 0.01 eV of Gaussian smearing. The meta-GGA r²SCAN and the screened hybrid HSE06 each relaxed all the atoms, at a fixed lattice. The learned potential PET-MAD proposed the forms. Each defect is in its lowest held charge, and a group such as OH is whole unless a note says otherwise. A layer's band edges are calculated apart, in the same functional on a k-mesh, and lined up by the potential at its inner atoms. They are the bulk material's, and lack a thin layer's confinement, though a monolayer's are those of the lone sheet. A crystal's have r²SCAN's shift from spin–orbit coupling, which nothing else has, and a glass's lie in the tails of its bands. Against 10 measured activation energies of H₂'s reaction with dangling bonds and of the H's loss, with zero-point terms, HSE06 was 0.35 eV off on average (16% of their size). That missed our marks, but beat predicting no change between like cases. The others' mean misses were: HISS 0.36 eV (17%), r²SCAN 0.39 eV (18%). At the Si and Ge of a channel, its barriers counted from H₂ in the gas were on average 0.33 eV too low (21%), and its energies to free an H atom 0.48 eV too high (18%). Some of the measured barriers count from H₂ dissolved in the oxide, which could move that first error by 0.1 eV (6%) either way. Those are all in Si, SiGe, SiC or SiO₂, and no other material's, passivant's or step's energy was checked. r²SCAN's anharmonic X–H stretches were on average 2.6% from 12 measured ones, some of them on free surfaces. That failed our check, as it did no better between like cases than predicting no change. Against 10 measured levels of dangling bonds at Si and SiC under SiO₂, HSE06 was 0.58 eV off on average (28% of the gap). That failed our check, as it did no better between like cases than predicting no change. On Si its +1/0 levels were on average 0.31 eV too low (28%), and its 0/−1 levels 0.13 eV too high (12%). On SiC those of a C adatom over a second-layer C, which may not be the measured centre, were 2.01 eV too high (62%). On the hollow site, which was tried afterwards, its +1/0 level was 0.43 eV too low (13%), and its 0/−1 level 0.92 eV too high (28%). Against 46 measured levels of main-group defects in bulk crystals, placed in the middle of such stacks' channels, HSE06 gave a value for 43, and was 0.13 eV off on average (7% of the gap). That missed our marks, but beat predicting no change between like cases. Against 24 measured levels of transition metals placed likewise, HSE06 was 0.18 eV off on average (13% of the gap). That passed our check. Against 9 measured levels in insulators, which are less surely assigned, HSE06 gave a value for 7, and was 0.54 eV off on average (8% of the insulator's calculated gap), mostly too low. That missed our marks, but beat predicting no change between like cases. Against 36 measured valence offsets at insulators, HSE06 was 0.73 eV off on average (36% of their size), mostly too low. That missed our marks, but beat predicting no change between like cases. HSE06's isotropic hyperfine couplings were a median of 22% from 9 measured ones. That missed our marks, but beat predicting no change between like cases. For HfO₂ on GaN(0001), the HSE06 barrier for holes from GaN into amorphous HfO₂, at its (0001) face, is 0.45 eV (75%) over the median of 5 laboratories' measurements, which span 1.1 eV. For HfO₂ on GaN(0001), the HSE06 barrier for holes from GaN into amorphous HfO₂, at its (000-1) face, is 0.71 eV (51%) under one laboratory's measurement."], "members": [{"member": "F", "note": "At mid-gap HSE06 has the charge −1 when bare, and −2 with the passivant. The stack was built round an H atom at this site, so a larger passivant may have less room than one that was there as the insulator grew. In HSE06 the passivant isn't only a cap, as it also bonds to other atoms: in charge 0, Hf230. Such a charge's energies aren't those of one bond. In HSE06's charge −1 the passivant has left the defect's own atoms, and bonds to Hf215 and Hf230. In HSE06's charge −2 the passivant has left the defect's own atoms, and bonds to Hf215, Hf230 and Hf263. With the passivant: In HSE06's charge −1 and −2 every held start rebonded, so that the defect left the site at which it was made, or spread into the glass. A level to a charge that stayed includes that rearrangement, which needn't be undone when the carrier returns.", "HSE06": 2.93, "HISS": 3.16, "r²SCAN": 3.4}, {"member": "H", "note": "At mid-gap HSE06 has the charge −1 when bare, and 0 with the passivant.", "HSE06": 3.79, "HISS": 3.91, "r²SCAN": 3.63}], "agreement": {"margin": 0.05, "all methods": {"on_each_member's_sign": {"agree": 2, "disagree": 0}, "on_each_pair's_order": {"agree": 1, "disagree": 0}}, "HISS against HSE06": {"on_each_member's_sign": {"agree": 2, "disagree": 0}, "on_each_pair's_order": {"agree": 1, "disagree": 0}, "mean_difference": 0.175, "mean_absolute_difference_as_percent_of_the_mean_size": 5.2, "mean_absolute_difference_in_changes_between_members_as_percent_of_their_mean_size": 12.8}, "r²SCAN against HSE06": {"on_each_member's_sign": {"agree": 2, "disagree": 0}, "on_each_pair's_order": {"agree": 1, "disagree": 0}, "mean_difference": 0.155, "mean_absolute_difference_as_percent_of_the_mean_size": 9.4, "mean_absolute_difference_in_changes_between_members_as_percent_of_their_mean_size": 73.3}}}, {"quantity": "the energy that passivation takes up, in eV, with atoms exchanged with their elements and the Fermi level at mid-gap in GaN", "methods_and_checks": ["Plane-wave PAW DFT, with waves that fade out about a cutoff of 510 eV and end at 561, the one k-point (¼, ¼, ¼) and 0.01 eV of Gaussian smearing. The meta-GGA r²SCAN and the screened hybrid HSE06 each relaxed all the atoms, at a fixed lattice. The learned potential PET-MAD proposed the forms. Each defect is in its lowest held charge, and a group such as OH is whole unless a note says otherwise. A layer's band edges are calculated apart, in the same functional on a k-mesh, and lined up by the potential at its inner atoms. They are the bulk material's, and lack a thin layer's confinement, though a monolayer's are those of the lone sheet. A crystal's have r²SCAN's shift from spin–orbit coupling, which nothing else has, and a glass's lie in the tails of its bands. Against 10 measured activation energies of H₂'s reaction with dangling bonds and of the H's loss, with zero-point terms, HSE06 was 0.35 eV off on average (16% of their size). That missed our marks, but beat predicting no change between like cases. The others' mean misses were: HISS 0.36 eV (17%), r²SCAN 0.39 eV (18%). At the Si and Ge of a channel, its barriers counted from H₂ in the gas were on average 0.33 eV too low (21%), and its energies to free an H atom 0.48 eV too high (18%). Some of the measured barriers count from H₂ dissolved in the oxide, which could move that first error by 0.1 eV (6%) either way. Those are all in Si, SiGe, SiC or SiO₂, and no other material's, passivant's or step's energy was checked. r²SCAN's anharmonic X–H stretches were on average 2.6% from 12 measured ones, some of them on free surfaces. That failed our check, as it did no better between like cases than predicting no change. Against 10 measured levels of dangling bonds at Si and SiC under SiO₂, HSE06 was 0.58 eV off on average (28% of the gap). That failed our check, as it did no better between like cases than predicting no change. On Si its +1/0 levels were on average 0.31 eV too low (28%), and its 0/−1 levels 0.13 eV too high (12%). On SiC those of a C adatom over a second-layer C, which may not be the measured centre, were 2.01 eV too high (62%). On the hollow site, which was tried afterwards, its +1/0 level was 0.43 eV too low (13%), and its 0/−1 level 0.92 eV too high (28%). Against 46 measured levels of main-group defects in bulk crystals, placed in the middle of such stacks' channels, HSE06 gave a value for 43, and was 0.13 eV off on average (7% of the gap). That missed our marks, but beat predicting no change between like cases. Against 24 measured levels of transition metals placed likewise, HSE06 was 0.18 eV off on average (13% of the gap). That passed our check. Against 9 measured levels in insulators, which are less surely assigned, HSE06 gave a value for 7, and was 0.54 eV off on average (8% of the insulator's calculated gap), mostly too low. That missed our marks, but beat predicting no change between like cases. Against 36 measured valence offsets at insulators, HSE06 was 0.73 eV off on average (36% of their size), mostly too low. That missed our marks, but beat predicting no change between like cases. HSE06's isotropic hyperfine couplings were a median of 22% from 9 measured ones. That missed our marks, but beat predicting no change between like cases. For HfO₂ on GaN(0001), the HSE06 barrier for holes from GaN into amorphous HfO₂, at its (0001) face, is 0.45 eV (75%) over the median of 5 laboratories' measurements, which span 1.1 eV. For HfO₂ on GaN(0001), the HSE06 barrier for holes from GaN into amorphous HfO₂, at its (000-1) face, is 0.71 eV (51%) under one laboratory's measurement."], "members": [{"member": "F", "note": "At mid-gap HSE06 has the charge −1 when bare, and −2 with the passivant. The stack was built round an H atom at this site, so a larger passivant may have less room than one that was there as the insulator grew. In HSE06 the passivant isn't only a cap, as it also bonds to other atoms: in charge 0, Hf230. Such a charge's energies aren't those of one bond. In HSE06's charge −1 the passivant has left the defect's own atoms, and bonds to Hf215 and Hf230. In HSE06's charge −2 the passivant has left the defect's own atoms, and bonds to Hf215, Hf230 and Hf263. With the passivant: In HSE06's charge −1 and −2 every held start rebonded, so that the defect left the site at which it was made, or spread into the glass. A level to a charge that stayed includes that rearrangement, which needn't be undone when the carrier returns.", "HSE06": -2.15, "HISS": -2.51, "r²SCAN": -2.54}, {"member": "H", "note": "At mid-gap HSE06 has the charge −1 when bare, and 0 with the passivant.", "HSE06": -1.53, "HISS": -1.65, "r²SCAN": -1.3}, {"member": "O in place of the N", "note": "At mid-gap HSE06 has the charge −1 when bare, and 0 with the passivant.", "HSE06": -3.65, "HISS": -3.79, "r²SCAN": -3.48}, {"member": "S in place of the N", "note": "At mid-gap HSE06 has the charge −1 when bare, and 0 with the passivant.", "HSE06": -1.04, "HISS": -1.21, "r²SCAN": -0.75}, {"member": "Se in place of the N", "note": "At mid-gap HSE06 has the charge −1 when bare, and 0 with the passivant.", "HSE06": -0.15, "HISS": -0.32, "r²SCAN": 0.17}], "agreement": {"margin": 0.05, "all methods": {"on_each_member's_sign": {"agree": 4, "disagree": 1}, "on_each_pair's_order": {"agree": 10, "disagree": 0}}, "HISS against HSE06": {"on_each_member's_sign": {"agree": 5, "disagree": 0}, "on_each_pair's_order": {"agree": 10, "disagree": 0}, "mean_difference": -0.192, "mean_absolute_difference_as_percent_of_the_mean_size": 11.3, "mean_absolute_difference_in_changes_between_members_as_percent_of_their_mean_size": 6.3}, "r²SCAN against HSE06": {"on_each_member's_sign": {"agree": 4, "disagree": 1}, "on_each_pair's_order": {"agree": 10, "disagree": 0}, "mean_difference": 0.124, "mean_absolute_difference_as_percent_of_the_mean_size": 16.4, "mean_absolute_difference_in_changes_between_members_as_percent_of_their_mean_size": 19.0}}}]}